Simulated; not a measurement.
{"formula": "MgSiO3", "space_group": "Cmcm", "property": "Seebeck coefficient against doping and temperature", "of": {"carriers": "electrons"}, "method": {"name": "Boltzmann equation at a constant relaxation time, on HSE06's bands with spin–orbit coupling, as our own script fitted them to its levels and r²SCAN's", "program": "The DFT code and BoltzTraP2 26.3.1", "known_error": "In our only tests with gaps over 1 eV in r²SCAN, on three oxides and TiCoSb, whose gaps reach 2.2 eV, it fell short of all 14 measured coefficients, typically by a third."}, "notes": ["BoltzTraP2 interpolated the bands from 529 k-points that symmetry leaves distinct, and misses further points near the edges by about 1 meV.", "Each mass is that of one parabolic band with as many electrons and the same conductivity or Seebeck coefficient.", "The values without an axis are for grains of all orientations side by side.", "While one sign of carrier conducts, the coefficient depends on how the relaxation time changes with energy, and not on its length. The second set of values has scattering in proportion to the density of states, which in doped crystals missed measurements by more, nearly always falling short, and sometimes had the wrong sign.", "The highest power factor is sought among the dopings of 10¹⁷ to 10²¹ per cm³ that give the coefficient the carriers' own sign, and leave the Fermi level within 0.5 eV of the gap.", "Doping only moves the Fermi level in the static crystal's bands, which is crude at 10²¹ per cm³. Phonon drag and polarons are left out, and whether the crystal can be so doped or so heated isn't calculated.", "The remaining notes are on the crystal's structure and ground state.", "The gap in r²SCAN is typically 20 to 30% too narrow, by our tests."], "caution": "Some of these results are doubtful; see the notes after them.", "structure": {"cell": {"a": 2.685, "b": 9.093, "c": 6.656}, "sites": [["Mg", "4c", 0, 0.2601, 0.25], ["Si", "4a", 0, 0, 0], ["O", "4c", 0, 0.9272, 0.25], ["O", "8f", 0, 0.3739, 0.5557]], "relaxed_in": "r²SCAN", "starting_structure": "a calculated one from the Materials Project"}, "values": {"net_doping_per_cm3": [1e+18, 1e+19, 1e+20, 1e+21], "seebeck_coefficient_microvolt_per_K": {"300 K": [-373, -186, -55, null], "600 K": [-463, -269, -103, null], "900 K": [-517, -321, -142, null]}, "seebeck_coefficient_with_scattering_by_density_of_states_microvolt_per_K": {"300 K": [-325, -145, -34, null], "600 K": [-415, -223, -70, null], "900 K": [-467, -272, -101, null]}, "seebeck_coefficient_by_axis_microvolt_per_K": {"a": {"300 K": [-374, -186, -56, null], "600 K": [-464, -270, -104, null], "900 K": [-518, -322, -144, null]}, "b": {"300 K": [-373, -185, -54, null], "600 K": [-462, -267, -101, null], "900 K": [-514, -318, -139, null]}, "c": {"300 K": [-373, -186, -55, null], "600 K": [-464, -269, -103, null], "900 K": [-517, -321, -142, null]}}, "conductivity_over_relaxation_time_1e18_per_ohm_m_s": {"300 K": [0.072, 0.71, 6.8, null], "600 K": [0.07, 0.7, 6.7, null], "900 K": [0.069, 0.68, 6.6, null]}, "conductivity_over_relaxation_time_by_axis_1e18_per_ohm_m_s": {"a": {"300 K": [0.09, 0.9, 8.7, null], "600 K": [0.088, 0.88, 8.6, null], "900 K": [0.087, 0.87, 8.5, null]}, "b": {"300 K": [0.061, 0.6, 5.7, null], "600 K": [0.059, 0.59, 5.6, null], "900 K": [0.057, 0.57, 5.4, null]}, "c": {"300 K": [0.065, 0.64, 6.2, null], "600 K": [0.063, 0.63, 6.1, null], "900 K": [0.062, 0.62, 6.0, null]}}, "fermi_level_above_the_conduction_band_bottom_eV": {"300 K": [-0.05, 0.03, 0.19, null], "600 K": [-0.15, -0.02, 0.18, null], "900 K": [-0.27, -0.09, 0.16, null]}, "conductivity_mass_in_electron_masses": {"300 K": [0.39, 0.39, 0.41, null], "600 K": [0.4, 0.4, 0.42, null], "900 K": [0.41, 0.41, 0.43, null]}, "seebeck_mass_in_electron_masses": {"300 K": [0.39, 0.39, 0.4, null], "600 K": [0.4, 0.4, 0.4, null], "900 K": [0.4, 0.4, 0.41, null]}, "highest_power_factor_over_relaxation_time_1e10_W_per_m_K2_s": {"300 K": 2.7, "600 K": 7.4, "900 K": 13}, "doping_at_that_power_factor_per_cm3": {"300 K": 2e+19, "600 K": 6e+19, "900 K": 1e+20}, "seebeck_coefficient_at_that_power_factor_microvolt_per_K": {"300 K": -129, "600 K": -131, "900 K": -134}, "gap_of_these_bands_eV": 7.02}, "ground_state": {"method": "r²SCAN", "program": "dft", "energy_above_hull_meV_per_atom": 246, "magnetic_order": "none"}, "notes_on_the_results": {"notes": ["The bands are r²SCAN's, corrected by a fit to HSE06's own levels at 63 k-points. Near the edges the fit misses a point that is left out of it by about 5 meV, on average.", "The bands have a gap of 7.02 eV, against a gap of 6.01 eV in r²SCAN with spin–orbit coupling.", "Within 0.3 eV of their bottom, the conduction bands have minima at Γ (one valley).", "A null Seebeck coefficient at one doping is where the Fermi level would lie over 0.5 eV beyond the gap, which wasn't calculated.", "The remaining notes are on the crystal's structure and ground state.", "The crystal lies 246 meV per atom above another structure of this formula, a measured one (COD 1548551) in space group P2_1/c."]}, "run_times": {"this_property": ["r²SCAN+SOC single point with band energies, 5 runs (10 atoms, 120 k-points): from 9 s (bands at 20 k-points) to 22 s (bands at 204 k-points) on 16 vCPUs (Intel Xeon), summing to 79 s.", "r²SCAN+SOC single point with band energies, 2 runs (10 atoms, 120 k-points): 14 s (bands at 11 k-points) and 16 s (bands at 7 k-points) on 4 vCPUs (Intel Xeon).", "Gaussian-process model of a hybrid's correction to the bands, 3 runs: 1 to 2 s each on 4 vCPUs (AMD EPYC), summing to 5 s.", "HSE06+SOC single point with band energies, 2 runs (10 atoms, 81 k-points, light settings): 59 s (bands at 19 k-points) and 70 s (bands at 24 k-points) on 16 vCPUs (Intel Xeon).", "BoltzTraP2, band interpolation and Boltzmann transport (10 atoms, 7 bands, 529 irreducible k-points): 7 s on 4 vCPUs (AMD EPYC).", "BoltzTraP2, band interpolation and search for valleys (10 atoms, 7 bands, 529 irreducible k-points): 4 s on 4 vCPUs (AMD EPYC).", "Together these used 59 vCPU-minutes."]}}